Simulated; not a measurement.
{"material": "amorphous Si₇₁P₁₅Mg₁₄ oxide", "nominal_atomic_percent": {"Mg": 4.77, "O": 65.93, "P": 5.11, "Si": 24.19}, "how_its_cells_were_made": "The learned potential PET-MAD-S 1.6 cooled 6 melts of about 100 atoms (starting temperature 4200 to 4300 K) at 92 to 95 K/ps, with its pressure corrected to DFT's, to 45% of their starting temperature, and then to 300 K in a few ps. VASP, in r²SCAN+rVV10 without spin, then relaxed each glass's atoms and volume at 0 K. Springs kept the hot anions from pairing. So fast a quench leaves more disorder than a real glass has, and the composition may really crystallise or unmix.", "cell": "Number 3 of 6. One cell's values scatter about the glass's.", "atoms_in_the_cell": {"Mg": 4, "O": 67, "P": 6, "Si": 24}, "structure": {"method": "A learned potential's quench, last relaxed in r²SCAN+rVV10 by our DFT code.", "cubic_cell_side_angstrom": 11.349, "positions_angstrom": {"Mg": [[3.51, 8.83, 8.64], [0.72, 7.72, 4.89], [3.16, 8.1, 2.44], [2.07, 5.34, 2.58]], "O": [[11.34, 9.02, 6.27], [10.52, 6.82, 4.31], [11.06, 1.92, 2.19], [3.5, 6.44, 3.37], [2.0, 9.17, 0.74], [11.01, 8.26, 8.65], [9.74, 9.27, 10.75], [9.41, 1.55, 4.1], [8.26, 2.91, 6.1], [2.39, 7.84, 9.98], [7.61, 0.45, 5.5], [4.69, 1.32, 9.2], [4.12, 7.76, 7.15], [2.21, 6.81, 1.05], [9.99, 4.1, 10.18], [3.47, 11.26, 11.31], [0.15, 11.21, 3.71], [8.77, 4.75, 7.99], [0.23, 7.56, 11.17], [0.93, 0.17, 0.62], [2.92, 1.33, 6.44], [1.58, 8.83, 3.53], [10.58, 4.17, 6.07], [9.83, 0.64, 0.1], [5.64, 6.49, 9.74], [2.93, 10.38, 7.59], [5.12, 4.49, 0.11], [9.71, 7.19, 6.82], [5.18, 2.56, 6.85], [9.45, 6.64, 9.91], [8.24, 8.02, 4.85], [2.21, 10.7, 5.21], [8.42, 5.46, 5.46], [0.85, 0.32, 7.15], [5.18, 2.71, 1.85], [4.76, 8.92, 1.86], [8.33, 10.99, 9.42], [5.03, 0.17, 5.75], [11.16, 2.19, 8.65], [5.41, 4.59, 3.68], [2.05, 6.92, 5.96], [3.24, 3.27, 8.53], [0.51, 2.26, 4.75], [2.95, 5.72, 7.92], [5.72, 3.87, 9.01], [7.41, 8.44, 9.15], [2.57, 10.98, 2.54], [0.4, 2.58, 11.15], [4.32, 2.31, 4.35], [7.15, 8.6, 2.54], [1.67, 3.85, 6.54], [4.23, 5.65, 5.79], [6.69, 10.29, 7.39], [5.87, 7.07, 4.29], [9.19, 9.53, 7.5], [11.03, 11.03, 9.38], [1.04, 4.41, 9.17], [6.92, 2.41, 3.85], [2.04, 1.0, 9.46], [1.08, 4.71, 4.06], [4.96, 9.12, 9.76], [7.58, 4.91, 10.42], [6.24, 9.59, 4.82], [6.51, 8.02, 0.28], [3.64, 2.46, 11.21], [3.1, 4.09, 1.59], [6.58, 10.49, 0.94]], "P": [[10.35, 8.53, 7.26], [2.26, 11.27, 6.62], [6.19, 9.15, 1.38], [4.23, 3.47, 0.87], [1.76, 7.79, 11.32], [3.32, 6.6, 6.66]], "Si": [[4.73, 5.95, 4.24], [3.46, 1.12, 10.25], [10.97, 1.41, 3.72], [4.75, 2.76, 8.4], [9.26, 6.83, 5.21], [2.3, 10.77, 0.95], [6.0, 4.99, 10.14], [2.15, 4.31, 7.99], [1.56, 10.42, 3.72], [0.62, 3.83, 5.27], [11.34, 3.35, 9.79], [8.93, 5.13, 9.55], [0.61, 0.79, 8.7], [6.07, 8.07, 10.05], [6.43, 10.77, 5.87], [5.49, 3.01, 3.46], [7.82, 9.81, 8.41], [6.86, 8.3, 4.1], [8.06, 1.86, 4.89], [11.19, 1.35, 0.7], [9.02, 4.31, 6.43], [10.37, 7.92, 10.13], [9.69, 10.85, 10.3], [4.39, 1.62, 5.8]]}}, "density": {"method": "The volume that VASP's r²SCAN+rVV10 gave after the learned potential's quench.", "known_error": "It was 4% from the measured density (root mean square) in 45 oxide glasses and dense films.", "g_per_cm3": 2.3}, "thermal_conductivity": {"method": "Calculated by the harmonic theory of Allen and Feldman, in r²SCAN+rVV10 without spin, by our plane-wave PAW DFT code. That relaxed the cell's atoms again at its volume, to 0.003 eV/Å, and found its force constants by perturbation theory, at 500 eV and Γ. They were interpolated to 4×4×4 wavevectors, with the long-ranged forces of the Born charges. A mode's diffusivity sums its couplings to the others by the heat flux, and we gave that sum's delta function a Gaussian's standard deviation of 1.5 meV, which is four spacings of the lower half of the modes. The modes have Bose–Einstein statistics, and the structure is frozen at every temperature. Anharmonicity, the long free paths of sound waves, any electrons' heat and a film's interfaces are left out.", "known_error": "It usually reads low, and it failed its check on films. For about 55 bulk oxide glasses at room temperature, it gave a median 0.8 of the measured value, and 0.65 to 1.1 for eight in ten. About a quarter of those were measured as diffusivities, which we multiplied by our own heat capacities. For 19 oxide and nitride films the median was 0.8 too, but that range was 0.5 to 1.6, and it predicted the changes between one laboratory's films no better than assuming none. In–Zn and In–Ga–Zn oxides read 0.45 to 0.75, and no oxide of Hf or Zr could be checked. Other temperatures are nearly unchecked, and the cold values can be much lower still, as Si₃N₄'s was at 100 K.", "at_300_k_w_per_m_k": 0.88, "along_x_y_and_z_at_300_k_w_per_m_k": [0.751, 0.957, 0.932], "by_temperature_w_per_m_k": {"100 K": 0.447, "150 K": 0.614, "200 K": 0.731, "250 K": 0.816, "300 K": 0.88, "400 K": 0.968, "500 K": 1.02, "600 K": 1.06}}, "dielectric_response": {"method": "Perturbation theory in r²SCAN+rVV10 by our DFT code, on a shifted 2×2×2 mesh, with the ions' part from the harmonic modes at Γ. One soft mode can dominate that part in a cell.", "known_error": "These weren't themselves checked against measurements. In 356 oxide cells both constants were a median 2% above those of a method in VASP, whose static constant erred by about 25% against measured oxides. That one was 1.6 to 1.8 times too high for five of nine films with much La or Zr, and only 0.4 to 0.6 of the four highest measured constants, those of Nb₂O₅, SrTa₂O₆, LaLuO₃ and a bismuth borate.", "electronic_dielectric_constant": 2.19, "static_dielectric_constant": 4.35, "mean_born_charges_e": {"Mg": 2.02, "O": -1.59, "P": 3.43, "Si": 3.26}}, "run_times": ["r²SCAN+rVV10 relaxation, perturbation theory with a field and Allen–Feldman sums in our DFT code (101 atoms): 568 s on 16 vCPUs (AMD EPYC)."]}